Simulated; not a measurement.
{"formula": "Sr2Cu2PuS5", "space_group": "C2/m", "property": "band gap", "method": {"name": "HSE06, without phonons or spin–orbit coupling", "program": "dft", "known_error": "We have no test on such magnets, and in our tests on four magnetic dioxides of actinides HSE06 missed the measured gap by 0.3 eV on average."}, "notes": ["The least direct gap is taken within one spin.", "HSE06's band edges were sought on its k-mesh, at points where the ground state's bands lie at or near their edges, and where its own levels pointed to a narrower gap. So a place that symmetry doesn't fix is usually taken from those bands, and is only rough.", "HSE06 with spin–orbit coupling isn't set up here for magnets.", "Spin–orbit coupling, which is left out, splits a partly filled f shell, and may change this gap markedly.", "Coordinates of k are in the reciprocal axes of the conventional cell.", "The remaining notes are on the crystal's structure and ground state.", "A partly filled 5f shell has several states in r²SCAN, and a calculation can end in one that is up to 0.1 eV per atom above the lowest, with another gap and another ranking of the magnetic orders.", "r²SCAN puts the filled 5f levels of plutonium too high and the empty ones too low, so the real gap may be much wider than r²SCAN's.", "The ground state's two gaps alone don't show whether spin–orbit coupling has inverted the bands.", "r²SCAN can choose the wrong magnetic order, or give one to a crystal that really has none."], "caution": "The crystal's structure or ground state is in some doubt; see the notes after the results.", "structure": {"cell": {"a": 13.027, "b": 3.99, "c": 9.303, "beta": 116.27}, "sites": [["Sr", "4i", 0.1717, 0, 0.7009], ["Cu", "4i", 0.4399, 0, 0.6987], ["Pu", "2a", 0, 0, 0], ["S", "2d", 0, 0.5, 0.5], ["S", "4i", 0.1554, 0, 0.3082], ["S", "4i", 0.3854, 0, 0.0698]], "relaxed_in": "r²SCAN", "starting_structure": "a guess, made by putting other elements into another crystal's structure, and relaxing or resizing it with learned potentials"}, "values": {"band_gap_eV": 0.65, "gap_type": "indirect", "valence_top_at": "Γ", "conduction_bottom_at": "zone-boundary point k = (0.5, 0.5, 0)", "least_direct_gap_eV": 1.06, "least_direct_gap_at": "near k = (0.83, 0.47, −0.51)", "band_gap_with_spin_orbit_eV": null}, "ground_state": {"method": "r²SCAN", "program": "dft", "energy_above_hull_meV_per_atom": 0, "band_gap_eV": 0.05, "band_gap_with_spin_orbit_eV": 0.15, "magnetic_order": "ferromagnetic", "kind_of_order_is_decided_in_this_method": false}, "notes_on_the_results": {"notes": ["Both edges belong to the majority spin.", "The remaining notes are on the crystal's structure and ground state.", "The ground state's moments on plutonium are the spins alone, without the orbital moments that spin–orbit coupling brings. The real moments on plutonium, and their order, may be quite different, or they may vanish.", "The magnetic order is undecided, since the lowest states are too close to rank with confidence.", "The magnetic order is in doubt, since the runs that ranked the orders may have filled the orbitals differently."]}, "run_times": {"this_property": ["HSE06 single point with band energies, 2 runs (10 atoms, 36 k-points, bands at 6 k-points, spin-polarised): 4.8 to 6.8 min each on 16 vCPUs (Intel Xeon).", "PBEsol+U single point, 2 runs (10 atoms, 16 k-points, spin-polarised): 19 to 33 s each on 4 vCPUs (Intel Xeon).", "PBEsol+U search for the lowest filling of the orbitals (10 atoms, 16 k-points, spin-polarised, light settings): 45 s on 4 vCPUs (Intel Xeon).", "Together these used 3.2 vCPU-hours."]}}